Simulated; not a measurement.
{"series": "Guests put into the same voids of amorphous Ni₅₀Zr₅₀, in which only the guest changes", "guest": "Zn", "host": "amorphous Ni₅₀Zr₅₀", "what": "One extra Zn atom, put in turn into each cell's roomiest void and the roomiest that lies 4.5 Å or more from that, and the lowest way that was found out of the place in which it comes to rest. That can be the site of a host atom, which it has pushed away. These are single hops, often uphill or with neighbours moving too, and not a path across the film.", "method": "Plane-wave PAW DFT in our DFT code, in neutral cells at the host's own lattice, with a Gaussian smearing of 0.1 eV and no vibrational terms. r²SCAN relaxed the atoms to about 0.025 eV/Å, and ran climbing-image elastic bands to 0.06, at the one k-point (¼, ¼, ¼) and without the program's default test that a top has only one unstable direction. Its energies are single points with a search for lower electronic states, on a shifted 2×2×2 mesh, with a smooth cutoff centred on 510 eV, and are extrapolated to no smearing. PBEsol and RPBE have the same structures, scaled to the host's volume in that functional, with no relaxation or search of their own, so a very low barrier can come out negative. They start from r²SCAN's state, or for a foreign guest from V to Ni afresh, with a moment on it.", "search": "The learned potential PET-MAD-S 1.6 let the guest fall, up to six times, to any lower state that it found within 2 Å or behind a barrier under 0.3 eV. It then pulled it in up to 16 directions until it rested in a well 2 Å or more away, and relaxed up to six of those paths. r²SCAN ran up to four of the lowest. From r²SCAN's start, another learned potential then made bands to up to 32 points around the guest, and r²SCAN ran up to three of the lowest. Where r²SCAN met a lower start, both searches proposed again from there, for up to six rounds in all. r²SCAN's lowest band from the last start that moves the guest 1.8 Å or more is given, with any that ends in a well preferred.", "definitions": "The solution energy is the cell's with the guest, less the host's and that of an atom of the guest's element. Where the host relaxed to a lower state once the guest was taken out, that state is the reference (host_settled_by_eV). The barrier is the path's top over its start, and the top over the element is the sum of those two. Any settling of the glass along the path counts in its top and end. An element's reference is its crystal, relaxed in each functional: hexagonal close-packed Zn. A rate is (kT/h) exp(−barrier/kT), with that prefactor assumed, for a guest that is already at the start. It ignores the hop back, and so is no rate of diffusion. Neighbours lie within 0.45 Å of the sum of the two covalent radii. Charges and volumes are Bader's, and are null where the program warned of unstable basins at or beside the guest, and for Be, whose charges proved erratic. Moments are Hirshfeld's, and in a host that is otherwise no magnet a small one on the cell alone may be an artefact. atoms_near lists those within 3.6 Å of the guest, by their x, y and z from it in Å. band is at the one k-point, and gives each image's distance of the guest from its start in Å, and its energy in eV. Of the other bands, an unfinished one was usually stopped as too high, so its top is no saddle, and one to no well ends under 0.05 eV below its top. band's_warnings are the program's own codes. estimated_change_at_a_relaxed_volume_eV comes from the pressures and the bulk modulus, and isn't included in any value.", "lab_check": "This missed its check. In 16 scored cases in glasses of metals alone, the main method's mean barrier was on average 48% from the measured activation energy of diffusion (Hahn et al., 1987; Dörner and Mehrer, 1991; Sharma et al., 1994; Faupel et al., 2003; Rigoni et al., 2024), and too low in all, where our mark was 20%. So these single hops' barriers and rates shouldn't be taken for those of long-range diffusion. Changes between guests in one glass were off by a mean of 0.18 eV, or 65% of their measured size, and 8 of the 8 over 0.3 eV had the right sign. Ag's mean barrier in CuZr was 32% over a doubtful measurement that we had set aside beforehand. No solution energy was checked.", "known_errors": "Sites differ, so in nitrides and carbides a case's mean solution energy has a standard error of about 0.24 eV (34% of its typical size), and its mean barrier one of 0.23 eV (18%). In other hosts those are 0.16 eV (26%) and 0.18 eV (16%). A missed path leaves a barrier too high, and a missed site leaves a solution energy too high and usually its barrier too low. A settling of the glass that no run exposed counts as binding, and leaves a solution energy too low. The later rounds of the search lowered the first round's top by over 0.1 eV in 161 of 791 voids. In 5% of hops the motion across the top is chiefly the host's, so the barrier of the guest's own step may differ. In 15 cases, a search twice as hard from another seed moved 90 solution energies by a mean of 0.24 eV (31% of their mean size): 22 down and 14 up by over 0.1 eV, and at worst by 2.0. It moved 88 barriers by a mean of 0.29 eV (22% of their mean size): 22 down and 24 up by over 0.1 eV, and at worst by 2.5. It moved those 15 cases' mean barriers by a mean of 0.16 eV (12% of their mean size). Going from the one k-point to the mesh moved 1309 barriers of voids and vacancies by a mean of 0.05 eV (5% of their mean size), and a 3×3×3 mesh then moved 16 voids' barriers by a mean of 0.02 eV (1% of their mean size). VASP's r²SCAN, on the same structures, differed from 23 barriers by a mean of 0.005 eV (0.5% of their mean size). The test of a top's order left 13 voids' barriers unchanged, 12 of them in metallic glasses. Three more, in trial cells of nitrides, gave no comparison, as the repeat found a lower start. No larger cell was tried.", "the_host": {"cells": "3 periodic cells with no surface, chosen from four or five for a low energy and no strong Bragg peak, though so small a cell can be partly ordered or demixed. Learned potentials quenched them from the melt (NEP89, under 1 GPa, at about 1, 20 and 30 K/ps). The learned PET-MAD-S 1.6 annealed each briefly and kept whichever of 380 or more local disturbances, swaps of unlike atoms among them, lowered it, and r²SCAN relaxed it to about zero stress. Such a glass can still settle further, and a deposited film can be more porous, less pure or crystalline.", "atoms_in_a_cell": {"Ni": 50, "Zr": 50}, "in_r²SCAN_without_spin": {"density_g_cm3": 7.52, "one_cell's_rough_bulk_modulus_GPa": 140, "states_at_the_Fermi_level_per_eV_and_atom": 0.84, "mean_Bader_charges_e": {"Ni": -1.28, "Zr": 1.28}}}, "over_the_voids": {"solution_energy_eV": {"count": 6, "mean": {"r²SCAN": -0.01, "PBEsol": 0.02, "RPBE": 0.06}, "r²SCAN's_range": [-0.35, 0.2], "r²SCAN's_standard_error": 0.1, "methods'_agreement_beyond_0.05_eV": {"on_each_member's_sign": {"agree": 6, "disagree": 0}, "on_each_pair's_order": {"agree": 11, "disagree": 0, "too_close_to_tell": 4}}}, "barrier_eV": {"count": 6, "mean": {"r²SCAN": 0.76, "PBEsol": 0.76, "RPBE": 0.7}, "r²SCAN's_range": [0.49, 1.25], "r²SCAN's_standard_error": 0.11, "methods'_agreement_beyond_0.05_eV": {"on_each_member's_sign": {"agree": 6, "disagree": 0}, "on_each_pair's_order": {"agree": 13, "disagree": 0, "too_close_to_tell": 2}}}, "top_over_the_element_eV": {"count": 6, "mean": {"r²SCAN": 0.75, "PBEsol": 0.78, "RPBE": 0.76}, "r²SCAN's_range": [0.39, 1.04], "r²SCAN's_standard_error": 0.09, "methods'_agreement_beyond_0.05_eV": {"on_each_member's_sign": {"agree": 6, "disagree": 0}, "on_each_pair's_order": {"agree": 12, "disagree": 0, "too_close_to_tell": 3}}}}, "voids": [{"cell": 1, "solution_energy_eV": {"r²SCAN": -0.3, "PBEsol": -0.26, "RPBE": -0.19}, "barrier_eV": {"r²SCAN": 0.7, "PBEsol": 0.7, "RPBE": 0.65}, "top_over_the_element_eV": {"r²SCAN": 0.39, "PBEsol": 0.45, "RPBE": 0.47}, "end_over_start_eV": {"r²SCAN": 0.22, "PBEsol": 0.21, "RPBE": 0.18}, "log10_of_the_hop's_rate_per_s": {"100 °C": {"r²SCAN": 3.5, "PBEsol": 3.4, "RPBE": 4.1, "spread": 0.7}, "400 °C": {"r²SCAN": 7.9, "PBEsol": 7.9, "RPBE": 8.3, "spread": 0.4}}, "in_r²SCAN": {"start's_distance_from_the_void_Å": 0.5, "at_the_start": {"neighbours": {"Ni": {"count": 5, "shortest_Å": 2.38, "mean_Å": 2.53}, "Zr": {"count": 5, "shortest_Å": 2.71, "mean_Å": 2.84}}, "charge_e": -0.43, "volume_Å³": 14.8, "moment_μB": 0.0, "atoms_near": "Ni -1.50 -1.34 1.26; Ni 2.16 -0.73 -0.73; Ni -2.02 0.84 -1.12; Ni 0.19 -2.57 -0.24; Zr -0.02 2.62 -0.69; Zr 1.50 -0.73 2.14; Zr 0.10 0.08 -2.81; Ni 0.57 1.95 1.97; Zr -1.89 1.12 1.91; Zr -2.18 -1.78 -1.20; Ni 2.18 1.37 -2.00; Zr 2.93 1.71 0.63"}, "host_atoms_displaced_over_1_Å_at_the_start": {}, "rise_in_the_cell's_pressure_on_insertion_GPa": 1.28, "estimated_change_at_a_relaxed_volume_eV": {"solution_energy": -0.06, "barrier": -0.02}, "at_the_top": {"neighbours": {"Ni": {"count": 4, "shortest_Å": 2.36, "mean_Å": 2.5}, "Zr": {"count": 6, "shortest_Å": 2.69, "mean_Å": 3.0}}, "charge_e": -0.34, "volume_Å³": 15.9, "moment_μB": 0.0, "atoms_near": "Ni 1.47 -1.71 -0.70; Ni 0.38 0.14 2.46; Ni -1.22 1.32 -1.73; Ni -0.59 -2.57 0.05; Zr -1.15 2.07 1.27; Zr -1.12 -1.29 -2.17; Zr 2.64 0.19 1.15; Ni 2.68 0.19 -1.49; Zr 0.87 2.70 -1.19; Zr -1.93 -0.96 2.37; Ni 1.42 2.60 1.39; Zr 1.02 -2.58 1.92; Ni -2.84 -2.06 -0.36"}, "moving_most_across_the_top": "the guest", "at_the_end": {"neighbours": {"Ni": {"count": 5, "shortest_Å": 2.45, "mean_Å": 2.49}, "Zr": {"count": 5, "shortest_Å": 2.71, "mean_Å": 2.85}}, "charge_e": -0.41, "volume_Å³": 15.3, "moment_μB": 0.0}, "jump_Å": 2.26, "neighbours_left_behind": 4, "other_atoms_that_moved_over_1_Å": ["Ni 2.4"], "band": [[0.0, 0.0], [0.2, 0.08], [0.4, 0.1], [0.7, 0.12], [0.8, 0.31], [1.0, 0.57], [1.4, 0.64], [1.9, 0.54], [2.2, 0.38], [2.2, 0.3], [2.3, 0.25]], "other_bands'_tops_eV": ["0.81 (unfinished)", "1.12 (unfinished)", "1.21 (unfinished)", "1.25 (unfinished)", "1.51 (unfinished)"], "moved_with_spin": false, "rise_in_the_cell's_pressure_from_start_to_top_GPa": 0.16}}, {"cell": 1, "solution_energy_eV": {"r²SCAN": 0.2, "PBEsol": 0.28, "RPBE": 0.25}, "barrier_eV": {"r²SCAN": 0.55, "PBEsol": 0.39, "RPBE": 0.49}, "top_over_the_element_eV": {"r²SCAN": 0.75, "PBEsol": 0.67, "RPBE": 0.74}, "end_over_start_eV": {"r²SCAN": 0.38, "PBEsol": 0.18, "RPBE": 0.28}, "log10_of_the_hop's_rate_per_s": {"100 °C": {"r²SCAN": 5.5, "PBEsol": 7.6, "RPBE": 6.3, "spread": 2.1}, "400 °C": {"r²SCAN": 9.1, "PBEsol": 10.2, "RPBE": 9.5, "spread": 1.1}}, "in_r²SCAN": {"start's_distance_from_the_void_Å": 1.3, "at_the_start": {"neighbours": {"Ni": {"count": 4, "shortest_Å": 2.4, "mean_Å": 2.56}, "Zr": {"count": 7, "shortest_Å": 2.66, "mean_Å": 3.0}}, "charge_e": -0.47, "volume_Å³": 15.9, "moment_μB": 0.0, "atoms_near": "Ni 1.55 1.79 0.38; Ni 0.61 0.58 2.34; Ni -0.29 -1.78 -1.81; Zr -2.55 -0.74 0.14; Zr 2.13 -0.13 -1.68; Ni 1.44 -2.36 -0.20; Zr 0.19 -2.05 2.04; Ni -2.31 1.64 -0.73; Zr -0.02 2.42 -1.66; Zr -0.90 2.55 1.42; Zr -1.55 0.40 -2.92; Zr 3.00 -0.42 1.57"}, "host_atoms_displaced_over_1_Å_at_the_start": {"Ni": 1, "Zr": 1}, "rise_in_the_cell's_pressure_on_insertion_GPa": 1.57, "estimated_change_at_a_relaxed_volume_eV": {"solution_energy": -0.09, "barrier": 0.05}, "at_the_top": {"neighbours": {"Ni": {"count": 5, "shortest_Å": 2.37, "mean_Å": 2.53}, "Zr": {"count": 5, "shortest_Å": 2.69, "mean_Å": 2.84}}, "charge_e": -0.47, "volume_Å³": 15.5, "moment_μB": 0.0, "atoms_near": "Ni -2.06 -0.88 -0.79; Ni 2.31 0.71 0.48; Ni -1.77 -0.63 1.76; Ni -1.80 1.61 0.94; Ni 1.47 -1.13 1.86; Zr 0.51 1.88 -1.85; Zr -0.39 -2.60 0.57; Zr 0.54 1.59 2.12; Zr -0.40 -1.01 -2.77; Zr 2.67 -1.26 -1.11; Ni -0.19 3.46 -0.04"}, "moving_most_across_the_top": "the guest", "at_the_end": {"neighbours": {"Ni": {"count": 5, "shortest_Å": 2.38, "mean_Å": 2.57}, "Zr": {"count": 5, "shortest_Å": 2.69, "mean_Å": 2.81}}, "charge_e": -0.48, "volume_Å³": 15.7, "moment_μB": 0.0}, "jump_Å": 2.46, "neighbours_left_behind": 6, "other_atoms_that_moved_over_1_Å": ["Ni 1.7", "Zr 1.3", "Zr 1.3", "Ni 1.0"], "band": [[0.0, 0.0], [0.5, 0.22], [0.5, 0.37], [0.4, 0.24], [1.1, 0.35], [1.8, 0.64], [2.5, 0.46]], "other_bands'_tops_eV": ["0.93", "0.88 (unfinished)", "0.88 (unfinished)", "0.91 (unfinished)", "1.15 (unfinished)"], "moved_with_spin": false, "rise_in_the_cell's_pressure_from_start_to_top_GPa": -0.48}}, {"cell": 2, "solution_energy_eV": {"r²SCAN": -0.35, "PBEsol": -0.34, "RPBE": -0.28}, "barrier_eV": {"r²SCAN": 1.25, "PBEsol": 1.4, "RPBE": 1.28}, "top_over_the_element_eV": {"r²SCAN": 0.9, "PBEsol": 1.07, "RPBE": 0.99}, "end_over_start_eV": {"r²SCAN": 0.17, "PBEsol": 0.2, "RPBE": 0.19}, "log10_of_the_hop's_rate_per_s": {"100 °C": {"r²SCAN": -3.9, "PBEsol": -6.1, "RPBE": -4.4, "spread": 2.2}, "400 °C": {"r²SCAN": 3.8, "PBEsol": 2.6, "RPBE": 3.6, "spread": 1.2}}, "in_r²SCAN": {"start's_distance_from_the_void_Å": 2.7, "at_the_start": {"neighbours": {"Ni": {"count": 3, "shortest_Å": 2.32, "mean_Å": 2.45}, "Zr": {"count": 6, "shortest_Å": 2.71, "mean_Å": 2.85}}, "charge_e": -0.65, "volume_Å³": 16.8, "moment_μB": 0.0, "atoms_near": "Ni -1.31 -0.24 -1.90; Ni -0.62 -1.53 1.76; Ni -0.65 2.52 -0.19; Zr -0.96 1.40 2.11; Zr 1.21 -0.65 -2.40; Zr 2.03 1.88 -0.38; Zr 1.92 -0.81 1.90; Zr -0.77 -2.77 -0.72; Zr -3.04 -0.08 0.30; Ni 0.33 1.71 -2.64; Ni 1.90 -2.49 -0.90"}, "host_atoms_displaced_over_1_Å_at_the_start": {"Ni": 1}, "rise_in_the_cell's_pressure_on_insertion_GPa": 1.13, "estimated_change_at_a_relaxed_volume_eV": {"solution_energy": -0.04, "barrier": -0.06}, "at_the_top": {"neighbours": {"Ni": {"count": 3, "shortest_Å": 2.21, "mean_Å": 2.31}, "Zr": {"count": 7, "shortest_Å": 2.63, "mean_Å": 3.04}}, "charge_e": -0.59, "volume_Å³": 16.7, "moment_μB": 0.0, "atoms_near": "Ni 0.20 1.75 -1.34; Ni 0.79 -0.93 1.88; Ni -1.72 -1.67 0.58; Zr 0.49 -2.41 -0.93; Zr -2.41 1.19 0.16; Zr 0.19 2.27 1.65; Zr 2.00 0.25 -2.31; Zr 2.98 0.10 1.40; Zr -1.25 -0.44 3.11; Zr -2.10 -0.13 -2.65"}, "moving_most_across_the_top": "the guest", "at_the_end": {"neighbours": {"Ni": {"count": 3, "shortest_Å": 2.31, "mean_Å": 2.54}, "Zr": {"count": 6, "shortest_Å": 2.67, "mean_Å": 2.74}}, "charge_e": -0.89, "volume_Å³": 17.1, "moment_μB": 0.0}, "jump_Å": 2.17, "neighbours_left_behind": 5, "other_atoms_that_moved_over_1_Å": ["Ni 2.5"], "band": [[0.0, 0.0], [0.7, 0.74], [1.5, 1.24], [2.0, 1.14], [2.5, 0.61], [2.4, 0.48], [2.2, 0.17]], "other_bands'_tops_eV": ["1.24", "1.53", "1.84", "1.41 (unfinished)", "1.96 (unfinished)"], "moved_with_spin": false, "rise_in_the_cell's_pressure_from_start_to_top_GPa": 0.56}}, {"cell": 2, "solution_energy_eV": {"r²SCAN": 0.17, "PBEsol": 0.26, "RPBE": 0.28}, "barrier_eV": {"r²SCAN": 0.49, "PBEsol": 0.41, "RPBE": 0.38}, "top_over_the_element_eV": {"r²SCAN": 0.66, "PBEsol": 0.67, "RPBE": 0.66}, "end_over_start_eV": {"r²SCAN": 0.42, "PBEsol": 0.32, "RPBE": 0.3}, "log10_of_the_hop's_rate_per_s": {"100 °C": {"r²SCAN": 6.2, "PBEsol": 7.4, "RPBE": 7.8, "spread": 1.6}, "400 °C": {"r²SCAN": 9.5, "PBEsol": 10.1, "RPBE": 10.3, "spread": 0.8}}, "in_r²SCAN": {"start's_distance_from_the_void_Å": 0.5, "at_the_start": {"neighbours": {"Ni": {"count": 4, "shortest_Å": 2.45, "mean_Å": 2.62}, "Zr": {"count": 7, "shortest_Å": 2.55, "mean_Å": 2.88}}, "charge_e": -0.87, "volume_Å³": 17.4, "moment_μB": 0.0, "atoms_near": "Ni -2.43 -0.30 -0.03; Zr -0.66 2.31 -0.85; Ni 0.76 -0.11 2.46; Zr 2.43 -0.82 0.31; Ni 1.95 1.68 -0.66; Zr -0.77 -2.07 1.60; Zr -0.42 -1.96 -1.91; Ni -1.67 0.20 -2.26; Zr -1.89 0.94 2.09; Zr 1.38 0.52 -2.88; Zr 1.34 2.49 1.71"}, "host_atoms_displaced_over_1_Å_at_the_start": {}, "rise_in_the_cell's_pressure_on_insertion_GPa": 1.24, "estimated_change_at_a_relaxed_volume_eV": {"solution_energy": -0.05, "barrier": -0.01}, "at_the_top": {"neighbours": {"Ni": {"count": 2, "shortest_Å": 2.33, "mean_Å": 2.38}, "Zr": {"count": 5, "shortest_Å": 2.6, "mean_Å": 2.76}}, "charge_e": -0.81, "volume_Å³": 18.7, "moment_μB": 0.0, "atoms_near": "Ni -1.53 1.75 -0.17; Ni -0.23 0.79 -2.28; Zr 0.92 -1.53 1.88; Zr 1.35 -1.29 -2.00; Zr -1.99 -1.85 -0.68; Zr 1.00 2.53 -0.75; Zr -0.29 1.62 2.29; Ni -2.68 0.42 -1.93; Ni 2.22 0.67 2.42; Ni -1.65 -0.77 2.81; Zr -3.22 0.46 1.15; Zr 3.57 0.09 0.20"}, "moving_most_across_the_top": "the guest", "at_the_end": {"neighbours": {"Ni": {"count": 3, "shortest_Å": 2.33, "mean_Å": 2.48}, "Zr": {"count": 6, "shortest_Å": 2.72, "mean_Å": 2.85}}, "charge_e": -0.76, "volume_Å³": 18.1, "moment_μB": 0.0}, "jump_Å": 2.23, "neighbours_left_behind": 5, "other_atoms_that_moved_over_1_Å": ["Ni 1.8"], "band": [[0.0, 0.0], [0.1, 0.1], [0.3, 0.2], [0.8, 0.29], [1.2, 0.46], [1.7, 0.57], [2.2, 0.48]], "other_bands'_tops_eV": ["0.57", "0.74", "0.74 (unfinished)", "1.10 (unfinished)", "1.45 (unfinished)"], "moved_with_spin": false, "rise_in_the_cell's_pressure_from_start_to_top_GPa": 0.1}}, {"cell": 3, "took_the_site_of_a_host_atom": "Ni", "solution_energy_eV": {"r²SCAN": 0.12, "PBEsol": 0.05, "RPBE": 0.15}, "barrier_eV": {"r²SCAN": 0.92, "PBEsol": 0.98, "RPBE": 0.81}, "top_over_the_element_eV": {"r²SCAN": 1.04, "PBEsol": 1.03, "RPBE": 0.97}, "end_over_start_eV": {"r²SCAN": 0.24, "PBEsol": 0.23, "RPBE": 0.23}, "log10_of_the_hop's_rate_per_s": {"100 °C": {"r²SCAN": 0.5, "PBEsol": -0.4, "RPBE": 1.9, "spread": 2.3}, "400 °C": {"r²SCAN": 6.3, "PBEsol": 5.8, "RPBE": 7.1, "spread": 1.3}}, "in_r²SCAN": {"start's_distance_from_the_void_Å": 1.9, "at_the_start": {"neighbours": {"Ni": {"count": 3, "shortest_Å": 2.39, "mean_Å": 2.58}, "Zr": {"count": 7, "shortest_Å": 2.78, "mean_Å": 2.92}}, "charge_e": -0.84, "volume_Å³": 18.9, "moment_μB": 0.0, "atoms_near": "Ni 1.22 0.90 -1.85; Ni -0.46 -2.33 -1.12; Ni -0.98 2.11 1.44; Zr 1.24 -2.33 0.86; Zr -2.35 -1.41 0.52; Zr 1.58 2.17 0.78; Zr -0.40 0.11 2.89; Zr -1.41 -0.29 -2.57; Zr -1.25 2.49 -0.99; Zr 1.75 -1.51 -2.28"}, "host_atoms_displaced_over_1_Å_at_the_start": {"Ni": 3, "Zr": 1}, "rise_in_the_cell's_pressure_on_insertion_GPa": 1.21, "estimated_change_at_a_relaxed_volume_eV": {"solution_energy": -0.05, "barrier": -0.03}, "at_the_top": {"neighbours": {"Ni": {"count": 3, "shortest_Å": 2.36, "mean_Å": 2.48}, "Zr": {"count": 6, "shortest_Å": 2.67, "mean_Å": 2.88}}, "charge_e": -0.6, "volume_Å³": 16.6, "moment_μB": 0.0, "atoms_near": "Ni 0.31 0.31 -2.32; Ni 0.49 -1.67 1.81; Ni -1.33 2.13 0.53; Zr 1.23 2.36 -0.20; Zr -1.42 0.28 2.27; Zr 1.03 -2.49 -0.54; Zr -2.46 -1.26 -0.55; Zr 2.78 -0.09 1.02; Ni 1.06 1.59 2.30; Zr -1.67 2.28 -1.87; Ni -0.84 -2.36 -2.30"}, "moving_most_across_the_top": "Ni, 2.4 Å from the guest", "at_the_end": {"neighbours": {"Ni": {"count": 4, "shortest_Å": 2.48, "mean_Å": 2.58}, "Zr": {"count": 7, "shortest_Å": 2.79, "mean_Å": 2.89}}, "charge_e": -0.72, "volume_Å³": 16.8, "moment_μB": 0.0}, "jump_Å": 2.14, "neighbours_left_behind": 4, "other_atoms_that_moved_over_1_Å": ["Ni 1.8", "Zr 1.7", "Ni 1.3", "Ni 1.1", "Zr 1.0", "Ni 1.0"], "band": [[0.0, 0.0], [0.1, 0.29], [0.5, 0.67], [1.1, 0.93], [1.5, 0.77], [1.9, 0.52], [2.1, 0.41], [2.2, 0.44], [2.1, 0.36], [2.1, 0.33], [2.1, 0.26]], "other_bands'_tops_eV": ["0.93", "0.93", "0.93", "1.20 (unfinished)", "1.32 (unfinished)"], "moved_with_spin": false, "rise_in_the_cell's_pressure_from_start_to_top_GPa": 0.3}}, {"cell": 3, "solution_energy_eV": {"r²SCAN": 0.1, "PBEsol": 0.14, "RPBE": 0.12}, "barrier_eV": {"r²SCAN": 0.66, "PBEsol": 0.64, "RPBE": 0.6}, "top_over_the_element_eV": {"r²SCAN": 0.76, "PBEsol": 0.78, "RPBE": 0.72}, "end_over_start_eV": {"r²SCAN": 0.5, "PBEsol": 0.48, "RPBE": 0.47}, "log10_of_the_hop's_rate_per_s": {"100 °C": {"r²SCAN": 3.9, "PBEsol": 4.2, "RPBE": 4.7, "spread": 0.8}, "400 °C": {"r²SCAN": 8.2, "PBEsol": 8.3, "RPBE": 8.6, "spread": 0.4}}, "host_settled_by_eV": {"r²SCAN": 0.12}, "in_r²SCAN": {"start's_distance_from_the_void_Å": 0.9, "at_the_start": {"neighbours": {"Ni": {"count": 3, "shortest_Å": 2.39, "mean_Å": 2.53}, "Zr": {"count": 7, "shortest_Å": 2.71, "mean_Å": 2.93}}, "charge_e": -0.61, "volume_Å³": 16.3, "moment_μB": 0.0, "atoms_near": "Ni 1.62 1.24 1.25; Ni 0.01 2.48 -0.23; Ni -1.83 -0.45 1.94; Zr -2.41 1.24 0.01; Zr 0.14 -1.36 -2.34; Zr 0.91 -1.22 2.27; Ni -2.24 -0.66 -1.75; Zr -1.46 -2.54 0.30; Zr 2.87 -0.75 -0.35; Ni 1.22 -2.86 0.20; Zr -0.37 1.55 -2.74; Zr -0.57 1.91 2.52"}, "host_atoms_displaced_over_1_Å_at_the_start": {"Ni": 1, "Zr": 1}, "rise_in_the_cell's_pressure_on_insertion_GPa": 1.42, "estimated_change_at_a_relaxed_volume_eV": {"solution_energy": -0.08, "barrier": -0.02}, "at_the_top": {"neighbours": {"Ni": {"count": 3, "shortest_Å": 2.36, "mean_Å": 2.54}, "Zr": {"count": 6, "shortest_Å": 2.69, "mean_Å": 2.89}}, "charge_e": -0.69, "volume_Å³": 17.9, "moment_μB": 0.0, "atoms_near": "Ni -0.79 1.99 -1.00; Ni 2.04 1.06 0.77; Zr 0.40 -2.02 1.74; Zr -2.77 0.44 -0.45; Ni -2.12 -1.10 1.55; Zr -0.79 -1.66 -2.21; Zr 2.35 -1.56 -0.96; Zr 1.74 1.60 -1.82; Zr -1.26 1.49 2.26; Ni 1.07 1.12 3.10; Zr 0.66 3.34 0.86"}, "moving_most_across_the_top": "the guest", "at_the_end": {"neighbours": {"Ni": {"count": 4, "shortest_Å": 2.46, "mean_Å": 2.59}, "Zr": {"count": 7, "shortest_Å": 2.78, "mean_Å": 2.92}}, "charge_e": -0.69, "volume_Å³": 17.1, "moment_μB": 0.0}, "jump_Å": 2.15, "neighbours_left_behind": 4, "other_atoms_that_moved_over_1_Å": ["Ni 2.3", "Zr 1.5", "Ni 1.4", "Ni 1.3"], "band": [[0.0, 0.0], [0.2, 0.1], [0.5, 0.49], [0.6, 0.71], [1.1, 0.72], [1.7, 0.45], [2.0, 0.26], [2.0, 0.21], [2.1, 0.53], [2.2, 0.59], [2.1, 0.6]], "band's_warnings": ["neb_end_point"], "other_bands'_tops_eV": ["1.06", "1.08 (unfinished)", "1.22 (unfinished)", "1.30 (unfinished)", "1.42 (unfinished)"], "moved_with_spin": false, "rise_in_the_cell's_pressure_from_start_to_top_GPa": 0.14}}], "run_times": ["a search for paths on the learned potential PET-MAD-S 1.6 (101 atoms): 2,117 s on 16 vCPUs (Intel Xeon).", "r²SCAN relaxations and elastic bands in our DFT code, for a guest in a void, 13 runs (101 atoms): 54 to 133 s each on one H100.", "searches for saddles and their ends with a learned potential, and not DFT, 6 runs (101 atoms): 93 to 183 s each on one shared H100.", "searches for lower electronic states, and single points in r²SCAN, PBEsol and RPBE, in our DFT code, 7 runs (100 to 101 atoms): 39 to 149 s each on one H100.", "a search for paths on the learned potential PET-MAD-S 1.6 (101 atoms): 1,862 s on 4 vCPUs (AMD EPYC).", "r²SCAN relaxation of an element's crystal in our DFT code (2 atoms): 9 s on 8 vCPUs (AMD EPYC).", "PBEsol relaxation of an element's crystal in our DFT code (2 atoms): 6 s on 8 vCPUs (AMD EPYC).", "RPBE relaxation of an element's crystal in our DFT code (2 atoms): 7 s on 8 vCPUs (AMD EPYC).", "searches for lower electronic states, and single points in r²SCAN, PBEsol and RPBE, in our DFT code, 3 runs (100 atoms): 38 to 57 s each on one H200."]}